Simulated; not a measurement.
{"material": "amorphous SiO₂/largely crystalline HfO₂ with an oxide layer of 75% Y and 25% Ta", "family": "dipole layers between amorphous silica and largely crystalline hafnia", "design": {"dopant": "Y", "codopant": "Ta", "share": 25}, "added_cations_1e14_per_cm2": {"Ta": 1.81, "Y": 5.44}, "method": "Learned potentials made this structure. NEP89 quenched the two films, and PET-MAD relaxed them, and then, with every mass set to 25 u, melted the middle of the stack at 5000 K, held it at 3200 K for 4.5 ps, cooled it to 1400 K in 9 ps and then to 100 K, and relaxed it. r²SCAN at 500 eV (PAW, Γ point, dipole correction) then relaxed it for up to 12 steps, towards 0.12 eV/Å. Atoms tagged 0 stayed where the potentials put them, and those tagged 2 moved as one body. The undoped stacks' and crystalline oxides' values were calculated beforehand in the DFT code, with the same PAW files. A threshold shift is the vacuum step of a blank, which is the same stack with a layer of HfO₂, less this stack's.", "check_against_measurements": "This method missed its check: for six elements, differences between mean shifts were 0.32 V off, where 0.25 was allowed and predicting no change gives 0.44. That supports a large change's direction, and not its size. The other quantities are unchecked. Measured with Y alone, in other stacks: −0.14 V for 0.1 nm of its oxide, and −0.22 V for 0.7 nm (Zheng et al., IEEE Transactions on Electron Devices, 2022).", "limits": "There is no silicon channel, gate metal or fixed charge, and the layer was put at the interface by hand. The potentials have no explicit long-range electrostatics. PET-MAD's energies favour large dipoles more than r²SCAN's do, so it probably exaggerates differences between layers. The slab's free faces can set its gap. The melt's height is fixed by an assumed volume for each oxide, which the added thickness mostly repeats.", "note": "This is one small glass. Its step scatters from glass to glass by 0.6 to 1.2 V, depending on the layer, so only the mean of many is a prediction. A state's shares are as the DFT code divides it among the atoms, and another division would give other shares.", "zero_of_the_shifts": "The blank only adds HfO₂ to HfO₂, which should shift nothing, yet its vacuum step lies 0.26 ± 0.05 V from that of the stack with no layer, for an unknown cause. So the zero of these shifts is unsure by about that much, and those from the blank were mostly more negative than the measured ones. This layer's mean shift is negative from the blank and positive from the stack with no layer, so the calculation doesn't show which way it moves a threshold.", "threshold_shift_of_all_cells_V": {"mean": -0.205, "standard_error": 0.072, "cells": 128, "mean_from_the_stack_with_no_layer": 0.06}, "r2SCAN": {"vacuum_step_hafnia_less_silica_eV": -1.774, "slab_gap_eV": 4.268, "highest_filled_state_shares": {"Si": 0.04, "O": 0.95, "Hf": 0.0, "Y": 0.01, "Ta": 0.0}, "lowest_empty_state_shares": {"Si": 0.0, "O": 0.42, "Hf": 0.49, "Y": 0.02, "Ta": 0.07}, "threshold_shift_V": 1.153, "largest_force_left_eV_per_angstrom": 0.119, "dopants": {"Ta": {"effective_coordination_number": 4.29, "oxygen_bond_angstrom": 1.916, "share_of_its_oxygens_on_Si": 0.09, "share_of_its_oxygens_on_Hf": 0.64}, "Y": {"effective_coordination_number": 5.18, "oxygen_bond_angstrom": 2.247, "share_of_its_oxygens_on_Si": 0.29, "share_of_its_oxygens_on_Hf": 0.64}}, "Si_O_Si_bridges": 44, "oxygens_on_one_Si": 8, "O_O_bonds": 0}, "structure_from_the_learned_potentials": {"cell_angstrom": [10.5, 10.5, 30.0], "elements": "Si O O Si Si O O O O Si O O O Si O Si O Si O O O O Si O Si Si Si Si O O Si O O O Si Si Si Si O O O O Si O O O Si O O O O O O O O Si O O O O O O O O O Si O Si O Si O Si O O O Hf O O Hf O Hf Hf Hf O O Hf Hf O Hf O O O Hf O Hf O O O O O Hf Hf O O Hf O Hf O O O O O O Hf Hf O O Hf O O O O O Hf O Hf O O O Hf O Hf O O O Hf Hf O O Hf O O O O O O Y Y O O O O Y Y O Ta O Y O Y Ta O O O O O", "tags": "0111101011101010110111000111001100110100100001010011111111011110001000012122112121212112222112111121222122111121111221221211222222122112121121211111111111111111111111", "positions_angstrom": [[6.169, 8.598, 8.698], [0.68, 0.088, 11.791], [9.708, 3.229, 9.752], [9.799, 10.037, 11.148], [8.149, 7.508, 15.444], [3.147, 6.063, 6.938], [2.834, 5.651, 11.432], [7.966, 6.501, 6.195], [5.556, 7.985, 10.07], [9.338, 8.758, 13.731], [0.714, 3.422, 18.827], [3.481, 0.656, 8.358], [0.893, 2.718, 11.548], [1.668, 5.991, 7.629], [5.926, 7.753, 12.688], [1.436, 3.488, 6.329], [3.041, 9.089, 13.38], [1.498, 1.404, 12.253], [7.749, 8.847, 8.889], [0.35, 3.298, 15.374], [5.12, 1.225, 10.354], [0.433, 8.792, 13.844], [9.06, 3.06, 6.675], [9.16, 4.525, 7.319], [2.323, 1.757, 8.546], [10.29, 3.85, 11.131], [5.458, 4.556, 12.396], [1.589, 6.394, 10.679], [2.502, 4.258, 5.316], [5.231, 5.897, 5.538], [8.732, 7.815, 9.632], [9.218, 3.935, 12.291], [0.892, 1.212, 9.067], [1.892, 6.64, 9.108], [6.32, 7.163, 11.271], [1.794, 3.068, 14.599], [6.396, 6.218, 6.682], [1.773, 8.189, 13.116], [6.425, 4.864, 7.62], [9.197, 1.808, 7.708], [8.852, 7.21, 13.971], [5.918, 7.503, 7.538], [6.14, 3.351, 7.042], [2.119, 2.193, 6.993], [5.834, 2.175, 8.112], [3.031, 2.766, 9.648], [3.899, 4.96, 5.966], [1.428, 7.765, 11.553], [10.445, 3.09, 5.735], [4.702, 3.563, 6.293], [2.089, 6.716, 13.801], [3.031, 1.252, 11.818], [0.361, 5.346, 10.825], [10.237, 0.486, 17.75], [5.926, 5.566, 11.255], [3.946, 2.194, 10.902], [4.625, 3.354, 11.758], [9.135, 0.703, 10.237], [7.493, 2.953, 6.16], [4.348, 5.316, 13.434], [7.916, 7.156, 10.868], [9.947, 8.72, 10.214], [1.912, 4.193, 13.45], [9.209, 6.753, 8.526], [0.376, 6.528, 6.708], [5.028, 0.92, 8.777], [8.873, 9.62, 12.448], [9.854, 1.72, 9.191], [5.696, 10.062, 8.277], [9.309, 6.097, 7.078], [1.32, 4.409, 7.689], [2.763, 5.476, 13.039], [7.343, 10.164, 22.866], [5.74, 9.469, 16.693], [2.089, 2.429, 24.632], [5.593, 3.8, 23.156], [9.059, 3.343, 17.688], [3.895, 5.954, 18.886], [3.845, 6.384, 24.259], [2.206, 8.775, 21.049], [2.093, 3.799, 23.158], [5.71, 9.879, 18.83], [9.092, 9.051, 23.159], [5.47, 8.782, 20.787], [5.596, 5.239, 24.682], [7.412, 2.192, 20.623], [0.399, 7.688, 20.614], [7.342, 7.639, 22.675], [0.345, 6.386, 24.259], [0.34, 7.638, 22.674], [9.093, 7.68, 24.632], [7.413, 8.632, 19.01], [3.952, 2.368, 17.137], [5.595, 10.489, 24.682], [2.207, 4.737, 19.336], [3.142, 3.248, 15.483], [9.382, 6.412, 20.106], [9.073, 3.47, 21.056], [2.09, 7.679, 24.634], [9.064, 8.815, 21.021], [2.092, 9.05, 23.16], [7.345, 6.385, 24.258], [3.838, 7.638, 22.676], [9.13, 1.028, 20.289], [0.343, 1.136, 24.257], [0.343, 10.163, 22.868], [0.318, 2.346, 20.596], [7.178, 5.848, 18.899], [1.996, 3.575, 21.057], [4.016, 6.8, 15.918], [0.339, 2.387, 22.672], [5.581, 6.237, 20.802], [2.064, 1.608, 17.134], [0.154, 2.295, 17.158], [7.426, 7.258, 20.468], [9.093, 10.489, 24.682], [3.836, 2.387, 22.673], [7.194, 2.916, 17.033], [0.345, 4.915, 22.869], [2.094, 10.488, 24.683], [5.347, 4.06, 17.186], [5.59, 2.43, 24.628], [1.958, 6.305, 20.544], [3.866, 7.47, 20.556], [2.096, 5.237, 24.684], [3.843, 1.136, 24.257], [9.09, 2.43, 24.628], [3.843, 4.914, 22.869], [5.591, 7.68, 24.63], [9.093, 3.801, 23.156], [1.743, 1.012, 20.166], [7.344, 1.137, 24.255], [3.842, 10.163, 22.869], [5.971, 0.802, 20.329], [6.867, 3.144, 18.986], [5.592, 9.051, 23.158], [5.568, 4.731, 19.364], [7.338, 2.39, 22.672], [5.603, 3.49, 21.047], [9.027, 9.949, 19.055], [9.094, 5.239, 24.682], [3.794, 8.471, 18.697], [7.344, 4.916, 22.866], [7.436, 0.464, 17.961], [7.64, 4.532, 15.919], [5.663, 1.661, 16.284], [3.856, 1.764, 20.545], [4.887, 8.565, 14.332], [8.45, 9.236, 15.144], [0.246, 8.823, 18.999], [1.518, 5.929, 17.756], [1.521, 1.632, 13.866], [9.213, 5.526, 18.091], [5.605, 5.271, 15.37], [8.16, 1.747, 15.525], [6.896, 0.158, 15.768], [6.59, 7.204, 15.385], [1.952, 10.199, 18.341], [8.991, 7.089, 16.704], [8.606, 3.553, 14.205], [2.933, 7.207, 17.34], [4.123, 0.693, 18.457], [6.081, 10.41, 14.189], [3.716, 3.356, 18.975], [2.056, 8.653, 16.727], [6.518, 4.129, 13.528]]}, "structure_after_r2SCAN": {"cell_angstrom": [10.5, 10.5, 30.0], "elements": "Si O O Si Si O O O O Si O O O Si O Si O Si O O O O Si O Si Si Si Si O O Si O O O Si Si Si Si O O O O Si O O O Si O O O O O O O O Si O O O O O O O O O Si O Si O Si O Si O O O Hf O O Hf O Hf Hf Hf O O Hf Hf O Hf O O O Hf O Hf O O O O O Hf Hf O O Hf O Hf O O O O O O Hf Hf O O Hf O O O O O Hf O Hf O O O Hf O Hf O O O Hf Hf O O Hf O O O O O O Y Y O O O O Y Y O Ta O Y O Y Ta O O O O O", "tags": "0111101011101010110111000111001100110100100001010011111111011110001000012122112121212112222112111121222122111121111221221211222222122112121121211111111111111111111111", "positions_angstrom": [[6.169, 8.598, 8.698], [0.666, 0.098, 11.807], [9.681, 3.214, 9.787], [9.79, 10.036, 11.158], [8.105, 7.474, 15.44], [3.147, 6.063, 6.938], [2.794, 5.605, 11.459], [7.966, 6.501, 6.195], [5.559, 7.98, 10.068], [9.301, 8.733, 13.741], [0.644, 3.333, 18.929], [3.481, 0.656, 8.358], [0.921, 2.73, 11.549], [1.668, 5.991, 7.629], [5.933, 7.781, 12.684], [1.436, 3.488, 6.329], [3.005, 9.064, 13.404], [1.495, 1.41, 12.263], [7.749, 8.847, 8.889], [0.312, 3.236, 15.443], [5.115, 1.224, 10.356], [0.398, 8.758, 13.856], [9.06, 3.06, 6.675], [9.16, 4.525, 7.319], [2.323, 1.757, 8.546], [10.278, 3.833, 11.163], [5.442, 4.559, 12.424], [1.571, 6.368, 10.682], [2.502, 4.258, 5.316], [5.231, 5.897, 5.538], [8.73, 7.814, 9.632], [9.25, 3.876, 12.372], [0.892, 1.212, 9.067], [1.892, 6.64, 9.108], [6.322, 7.17, 11.275], [1.752, 3.033, 14.655], [6.396, 6.218, 6.682], [1.74, 8.16, 13.129], [6.425, 4.864, 7.62], [9.197, 1.808, 7.708], [8.823, 7.182, 13.974], [5.918, 7.503, 7.538], [6.14, 3.351, 7.042], [2.119, 2.193, 6.993], [5.834, 2.175, 8.112], [3.035, 2.765, 9.649], [3.899, 4.96, 5.966], [1.412, 7.731, 11.569], [10.445, 3.09, 5.735], [4.702, 3.563, 6.293], [2.075, 6.698, 13.824], [3.031, 1.255, 11.834], [0.331, 5.333, 10.83], [10.165, 0.446, 17.862], [5.912, 5.577, 11.292], [3.943, 2.194, 10.908], [4.627, 3.351, 11.772], [9.134, 0.695, 10.236], [7.493, 2.953, 6.16], [4.327, 5.309, 13.465], [7.914, 7.15, 10.866], [9.941, 8.716, 10.23], [1.897, 4.173, 13.528], [9.209, 6.753, 8.526], [0.376, 6.528, 6.708], [5.028, 0.92, 8.777], [8.859, 9.622, 12.465], [9.854, 1.72, 9.191], [5.696, 10.062, 8.277], [9.309, 6.097, 7.078], [1.32, 4.409, 7.689], [2.736, 5.447, 13.068], [7.254, 10.084, 22.979], [5.704, 9.392, 16.817], [2.001, 2.349, 24.745], [5.505, 3.72, 23.27], [9.005, 3.311, 17.761], [3.809, 5.897, 19.017], [3.756, 6.304, 24.372], [2.115, 8.7, 21.161], [2.004, 3.719, 23.272], [5.624, 9.82, 18.962], [9.004, 8.97, 23.272], [5.357, 8.732, 20.903], [5.507, 5.159, 24.796], [7.332, 2.138, 20.735], [0.314, 7.636, 20.722], [7.253, 7.558, 22.788], [0.256, 6.306, 24.372], [0.252, 7.558, 22.788], [9.004, 7.6, 24.746], [7.33, 8.577, 19.136], [3.882, 2.313, 17.229], [5.506, 10.409, 24.795], [2.11, 4.673, 19.436], [3.097, 3.182, 15.557], [9.307, 6.363, 20.163], [8.993, 3.404, 21.164], [2.002, 7.599, 24.748], [8.981, 8.745, 21.134], [2.004, 8.97, 23.274], [7.256, 6.305, 24.372], [3.749, 7.558, 22.789], [9.048, 0.968, 20.401], [0.255, 1.056, 24.37], [0.254, 10.083, 22.982], [0.24, 2.276, 20.702], [7.102, 5.791, 18.986], [1.921, 3.507, 21.162], [3.983, 6.732, 16.036], [0.251, 2.307, 22.786], [5.513, 6.179, 20.904], [1.993, 1.556, 17.225], [0.082, 2.239, 17.233], [7.362, 7.183, 20.564], [9.004, 10.408, 24.796], [3.748, 2.307, 22.786], [7.135, 2.857, 17.14], [0.256, 4.834, 22.983], [2.005, 10.408, 24.796], [5.292, 4.0, 17.28], [5.502, 2.35, 24.741], [1.85, 6.239, 20.642], [3.776, 7.408, 20.669], [2.007, 5.157, 24.797], [3.755, 1.056, 24.37], [9.002, 2.35, 24.742], [3.755, 4.834, 22.982], [5.502, 7.6, 24.744], [9.005, 3.721, 23.27], [1.663, 0.948, 20.265], [7.255, 1.057, 24.369], [3.754, 10.083, 22.982], [5.892, 0.748, 20.433], [6.808, 3.092, 19.094], [5.504, 8.971, 23.271], [5.494, 4.677, 19.468], [7.25, 2.31, 22.785], [5.518, 3.428, 21.149], [8.947, 9.903, 19.158], [9.006, 5.159, 24.796], [3.703, 8.413, 18.806], [7.256, 4.836, 22.98], [7.372, 0.408, 18.073], [7.582, 4.459, 15.994], [5.598, 1.596, 16.381], [3.765, 1.734, 20.643], [4.837, 8.489, 14.332], [8.403, 9.194, 15.16], [0.163, 8.772, 19.104], [1.455, 5.851, 17.838], [1.497, 1.616, 13.882], [9.128, 5.501, 18.127], [5.555, 5.206, 15.446], [8.101, 1.681, 15.636], [6.811, 0.095, 15.874], [6.55, 7.139, 15.377], [1.864, 10.146, 18.421], [8.916, 7.049, 16.722], [8.536, 3.483, 14.258], [2.871, 7.143, 17.438], [4.057, 0.645, 18.548], [6.003, 10.345, 14.292], [3.635, 3.307, 19.056], [1.994, 8.583, 16.818], [6.495, 4.12, 13.564]]}, "run_times": ["melt and quench of 2 cells with the learned potential PET-MAD, 64 runs (166 atoms): 3,038 to 5,411 s each on 4 vCPUs (AMD EPYC).", "r²SCAN relaxation, 128 runs (166 atoms): 117 to 782 s each on 16 vCPUs (AMD EPYC, Intel Xeon).", "HSE06 single point, 4 runs (166 atoms): 373 to 841 s each on 16 vCPUs (AMD EPYC, Intel Xeon)."]}